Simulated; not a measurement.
{"formula": "Ca2MgMoO6", "space_group": "P2_1/c", "property": "phonon spectrum", "method": {"name": "harmonic phonons by finite displacements in r²SCAN", "program": "The DFT code for the forces and phonopy 4.13 for the interpolation, with our own scripts for the force constants and sums", "known_error": "In our tests of r²SCAN on insulators without moments, the highest optical frequency at Γ, without any longitudinal shift, was typically 1.3% from the measured one (91 crystals) and the entropy at 298 K 1.2% (62), with nine in ten within about 6 and 4%, but one soft polar mode was 30% too low."}, "notes": ["The force constants are from frozen waves at 8 distinct wavevectors, on a superlattice that is at least 10 Å across.", "The LO–TO splitting is from Born charges and ε∞ found by perturbation theory with r²SCAN.", "The sums over the modes are given whether or not the crystal survives to each temperature, and leave out anharmonicity and thermal expansion.", "An instability between the calculated wavevectors could be missed, as could a weak one to a uniform strain.", "The Debye temperature is that of a Debye spectrum with the same mean frequency, and can lie far from the usual one, which rests on the sound waves.", "The dispersion's lines are in the reciprocal axes of the conventional cell, and run from Γ up to the wave that doubles the primitive cell. A point with * is interpolated, which is least sure for the lowest branches, and can make a real mode imaginary. At ζ = 0 the longitudinal modes have their shift for that direction.", "Wavevectors q are in the reciprocal axes of the conventional cell.", "The remaining notes are on the crystal's structure and ground state.", "The gap in r²SCAN is typically 20 to 30% too narrow, by our tests."], "structure": {"cell": {"a": 5.39, "b": 5.551, "c": 9.378, "beta": 124.97}, "sites": [["Ca", "4e", 0.236, 0.0523, 0.7479], ["Mg", "2a", 0, 0, 0], ["Mo", "2d", 0.5, 0, 0.5], ["O", "4e", 0.1698, 0.195, 0.4563], ["O", "4e", 0.2592, 0.716, 0.4511], ["O", "4e", 0.348, 0.0272, 0.2595]], "relaxed_in": "r²SCAN", "starting_structure": "a calculated one from the Alexandria database"}, "values": {"has_imaginary_modes": false, "highest_frequency_cm-1": 802, "optical_frequencies_at_gamma_cm-1": [106, 123, 143, 152, 158, 174, 176, 178, 188, 190, 192, 200, 207, 209, 213, 226, 249, 254, 255, 266, 269, 273, 285, 289, 312, 312, 314, 314, 322, 326, 340, 348, 371, 376, 387, 401, 404, 419, 447, 451, 465, 472, 472, 483, 492, 555, 564, 569, 590, 592, 607, 616, 619, 655, 708, 789, 801], "frequencies_at_zone_boundary_cm-1": {"q = (0, 0, 1/2)": [85, 85, 94, 94, 137, 137, 153, 153, 165, 165, 182, 182, 191, 191, 205, 205, 224, 224, 238, 238, 251, 251, 270, 270, 286, 286, 300, 300, 311, 311, 330, 330, 349, 349, 360, 360, 394, 394, 400, 400, 454, 454, 464, 464, 478, 478, 483, 483, 561, 561, 591, 591, 600, 600, 616, 616, 751, 751, 798, 798], "q = (1/2, 0, 0)": [89, 100, 110, 126, 127, 138, 140, 140, 140, 159, 169, 184, 196, 201, 211, 213, 218, 219, 232, 237, 240, 255, 260, 261, 287, 299, 316, 319, 323, 328, 338, 345, 352, 358, 370, 373, 384, 393, 396, 398, 420, 432, 450, 458, 467, 480, 519, 522, 534, 550, 558, 563, 598, 609, 617, 625, 756, 760, 801, 802], "q = (1/2, 1/2, 1/2)": [92, 92, 103, 103, 141, 141, 149, 149, 162, 162, 169, 169, 184, 184, 190, 190, 208, 208, 248, 248, 262, 262, 270, 270, 277, 277, 305, 305, 315, 315, 321, 321, 345, 345, 374, 374, 404, 404, 431, 431, 439, 439, 448, 448, 483, 483, 496, 496, 570, 570, 606, 606, 617, 617, 652, 652, 704, 704, 790, 790], "q = (0, 1/2, 1/2)": [99, 99, 112, 112, 123, 123, 137, 137, 153, 153, 189, 189, 203, 203, 220, 220, 223, 223, 226, 226, 262, 262, 280, 280, 301, 301, 312, 312, 335, 335, 343, 343, 344, 344, 365, 365, 374, 374, 400, 400, 437, 437, 456, 456, 466, 466, 515, 515, 545, 545, 557, 557, 611, 611, 617, 617, 761, 761, 800, 800], "q = (0, 1/2, 0)": [105, 105, 118, 118, 126, 126, 149, 149, 163, 163, 175, 175, 179, 179, 211, 211, 222, 222, 238, 238, 264, 264, 288, 288, 290, 290, 304, 304, 318, 318, 338, 338, 355, 355, 374, 374, 383, 383, 406, 406, 437, 437, 451, 451, 483, 483, 493, 493, 555, 555, 579, 579, 614, 614, 627, 627, 746, 746, 796, 796], "q = (1/2, 0, 1/2)": [106, 106, 112, 112, 131, 131, 141, 141, 155, 155, 177, 177, 201, 201, 206, 206, 222, 222, 230, 230, 241, 241, 272, 272, 289, 289, 309, 309, 320, 320, 337, 337, 350, 350, 374, 374, 387, 387, 413, 413, 430, 430, 451, 451, 488, 488, 497, 497, 544, 544, 594, 594, 603, 603, 628, 628, 744, 744, 798, 798], "q = (1/2, 1/2, 0)": [111, 111, 119, 119, 129, 129, 141, 141, 150, 150, 163, 163, 204, 204, 206, 206, 213, 213, 236, 236, 253, 253, 264, 264, 286, 286, 315, 315, 322, 322, 325, 325, 360, 360, 398, 398, 403, 403, 412, 412, 433, 433, 437, 437, 484, 484, 490, 490, 561, 561, 602, 602, 623, 623, 635, 635, 722, 722, 793, 793]}, "dispersion_cm-1": {"(ζ, 0, 0)": {"ζ = 0": [0, 0, 0, 106, 124, 143, 152, 160, 174, 177, 178, 188, 190, 199, 200, 207, 213, 223, 226, 249, 254, 255, 266, 269, 279, 285, 303, 312, 314, 314, 315, 324, 340, 348, 367, 371, 376, 395, 404, 419, 447, 451, 465, 472, 473, 483, 492, 500, 555, 564, 569, 592, 595, 610, 616, 655, 708, 768, 789, 801], "ζ = 1/4*": [76, 88, 103, 120, 129, 137, 148, 150, 166, 170, 175, 184, 185, 190, 203, 207, 209, 218, 226, 235, 241, 259, 264, 276, 290, 296, 309, 312, 315, 317, 328, 337, 356, 361, 364, 370, 370, 388, 402, 412, 438, 439, 456, 461, 477, 485, 495, 512, 544, 556, 570, 599, 599, 600, 612, 624, 736, 766, 793, 802], "ζ = 1/2": [89, 100, 110, 126, 127, 138, 140, 140, 140, 159, 169, 184, 196, 201, 211, 213, 218, 219, 232, 237, 240, 255, 260, 261, 287, 299, 316, 319, 323, 328, 338, 345, 352, 358, 370, 373, 384, 393, 396, 398, 420, 432, 450, 458, 467, 480, 519, 522, 534, 550, 558, 563, 598, 609, 617, 625, 756, 760, 801, 802]}, "(0, ζ, 0)": {"ζ = 0": [0, 0, 0, 106, 123, 145, 152, 158, 174, 177, 178, 188, 191, 192, 200, 207, 209, 213, 244, 249, 254, 257, 266, 273, 281, 289, 294, 312, 312, 314, 314, 322, 326, 347, 371, 375, 387, 401, 404, 419, 444, 451, 465, 472, 473, 479, 490, 492, 555, 564, 569, 590, 607, 616, 619, 655, 708, 761, 789, 801], "ζ = 1/4*": [62, 71, 103, 114, 115, 143, 155, 159, 161, 169, 173, 177, 184, 192, 199, 211, 219, 220, 235, 246, 248, 263, 272, 277, 288, 299, 302, 306, 316, 320, 326, 331, 347, 352, 364, 368, 380, 400, 402, 430, 432, 438, 455, 467, 477, 482, 492, 493, 555, 559, 570, 587, 609, 617, 618, 646, 723, 758, 791, 801], "ζ = 1/2": [105, 105, 118, 118, 126, 126, 149, 149, 163, 163, 175, 175, 179, 179, 211, 211, 222, 222, 238, 238, 264, 264, 288, 288, 290, 290, 304, 304, 318, 318, 338, 338, 355, 355, 374, 374, 383, 383, 406, 406, 437, 437, 451, 451, 483, 483, 493, 493, 555, 555, 579, 579, 614, 614, 627, 627, 746, 746, 796, 796]}, "(0, 0, ζ)": {"ζ = 0": [0, 0, 0, 106, 124, 143, 152, 174, 176, 177, 178, 188, 190, 200, 207, 208, 210, 213, 226, 249, 254, 255, 266, 269, 284, 285, 289, 312, 314, 314, 322, 325, 340, 348, 358, 376, 380, 401, 404, 419, 447, 449, 465, 472, 473, 480, 483, 492, 555, 564, 569, 592, 595, 611, 616, 655, 708, 774, 789, 801], "ζ = 1/4*": [48, 52, 82, 103, 120, 142, 147, 161, 165, 182, 183, 189, 190, 200, 206, 207, 215, 218, 231, 245, 247, 261, 264, 270, 280, 291, 291, 306, 307, 320, 322, 330, 345, 349, 358, 378, 382, 390, 404, 414, 450, 450, 468, 468, 472, 480, 481, 490, 558, 563, 575, 592, 596, 611, 613, 636, 726, 768, 792, 801], "ζ = 1/2": [85, 85, 94, 94, 137, 137, 153, 153, 165, 165, 182, 182, 191, 191, 205, 205, 224, 224, 238, 238, 251, 251, 270, 270, 286, 286, 300, 300, 311, 311, 330, 330, 349, 349, 360, 360, 394, 394, 400, 400, 454, 454, 464, 464, 478, 478, 483, 483, 561, 561, 591, 591, 600, 600, 616, 616, 751, 751, 798, 798]}}, "density_of_states": {"bin_width_cm-1": 50, "percent_of_modes": [0, 2, 10, 11, 11, 10, 11, 9, 8, 8, 1, 6, 7, 0, 2, 4, 1]}, "mean_frequency_cm-1": 358, "mean_frequency_by_element_cm-1": {"Ca": 206, "Mg": 335, "Mo": 270, "O": 428}, "debye_temperature_of_the_mean_frequency_K": 687, "widest_gap_cm-1": 49, "branch_groups": [{"branches": 48, "range_cm-1": [0, 522], "kinetic_energy_percent": {"O": 52, "Ca": 25, "Mg": 12, "Mo": 11}}, {"branches": 8, "range_cm-1": [534, 655], "kinetic_energy_percent": {"O": 93}}, {"branches": 2, "range_cm-1": [704, 774], "kinetic_energy_percent": {"O": 87}}, {"branches": 2, "range_cm-1": [789, 802], "kinetic_energy_percent": {"O": 98}}], "zero_point_energy_meV_per_atom": 66.6, "vibrational_free_energy_meV_per_atom": {"50 K": 67, "100 K": 65, "200 K": 58, "298 K": 42, "600 K": -40, "1000 K": -206}, "vibrational_entropy_J_per_K_mol_atoms": {"50 K": 0.7, "100 K": 3.7, "200 K": 11.5, "298 K": 18.3, "600 K": 33.3, "1000 K": 45.5}, "isochoric_heat_capacity_J_per_K_mol_atoms": {"50 K": 2.1, "100 K": 7.3, "200 K": 15.1, "298 K": 19.1, "600 K": 23.2, "1000 K": 24.3}, "isochoric_specific_heat_at_298_K_J_per_g_K": 0.646, "mean_on_site_force_constant_N_per_m": {"Ca": 121, "Mg": 173, "Mo": 582, "O": 205}, "rms_displacement_along_one_axis_at_298_K_Å": {"Ca": 0.085, "Mg": 0.069, "Mo": 0.058, "O": 0.081}, "rms_displacement_along_one_axis_at_0_K_Å": {"Ca": 0.049, "Mg": 0.048, "Mo": 0.031, "O": 0.056}, "rms_displacement_by_axis_at_298_K_Å": {"Ca": {"a": 0.085, "b": 0.082, "c": 0.086}, "Mg": {"a": 0.071, "b": 0.069, "c": 0.067}, "Mo": {"a": 0.059, "b": 0.058, "c": 0.057}, "O": {"a": 0.081, "b": 0.08, "c": 0.081}}}, "ground_state": {"method": "r²SCAN", "program": "dft", "energy_above_hull_meV_per_atom": 0, "magnetic_order": "none"}, "notes_on_the_results": {"notes": ["The optical frequencies at Γ are without the shift of the longitudinal modes, which takes none above the highest.", "The zone's boundary is listed only where a wave doubles the cell. The softest mode there has 38% of its kinetic energy on Mo, 29% on O and 26% on Ca, and moves the atoms mostly along a."]}, "run_times": {"this_property": ["r²SCAN single point, 37 runs (20 atoms, 64 k-points): 16 to 29 s each on 4 vCPUs (AMD EPYC), summing to 14 min.", "r²SCAN single point, 108 runs (40 atoms, 32 k-points): 13 to 23 s each on 16 vCPUs (AMD EPYC), summing to 31 min.", "r²SCAN DFPT permittivity and Born charges with their ground state (20 atoms, 36 k-points, further k-points of its own for the field's response): 18 s on 16 vCPUs (AMD EPYC).", "phonopy, phonon spectrum and thermal properties from given force constants (20 atoms): 6 s on 4 vCPUs (AMD EPYC).", "phonopy, phonon density of states from given force constants (20 atoms): 3 s on 4 vCPUs (AMD EPYC).", "phonopy, phonon dispersion from given force constants (20 atoms): 2 s on 4 vCPUs (AMD EPYC).", "Together these used 9.2 vCPU-hours."]}}